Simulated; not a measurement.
{"formula": "BP", "space_group": "F-43m", "property": "relaxed structure and ground state", "method": {"name": "vdW-DF-cx", "program": "VASP 6.6.1", "in_general": "The crystal is relaxed with density functional theory in VASP, a plane-wave PAW code, using vdW-DF-cx, a nonlocal van der Waals functional, with spin. DFT starts from a learned potential's guess (PET-MAD or PET-OMat) where that lies near the starting structure, and from the starting structure too where the guess goes far. A few collinear magnetic orders are tried wherever a moment survives, and the relaxation keeps the starting symmetry unless such an order lowers it. All this is at 0 K, for perfectly ordered crystals, without zero-point energy, spin–orbit coupling or a Hubbard U. VASP gives the energies, forces and stresses, and our own optimiser moves the atoms and the cell, with the stress corrected for the finite cutoff."}, "structure": {"cell": {"a": 4.539}, "sites": [["B", "4a", 0, 0, 0], ["P", "4c", 0.25, 0.25, 0.25]], "relaxed_in": "vdW-DF-cx", "starting_structure": "a measured one from the Crystallography Open Database", "before_relaxation": {"space_group": "F-43m", "cell": {"a": 4.55}, "sites": [["B", "4a", 0, 0, 0], ["P", "4c", 0.25, 0.25, 0.25]]}}, "values": {"volume_Å3_per_atom": 11.69, "density_g_per_cm3": 2.97, "formation_energy_eV_per_atom": -0.451, "band_gap_eV": 1.21, "least_direct_gap_eV": 3.4, "magnetic_order": "none"}, "measured": ["Measured at an unlisted temperature: a = 4.538 Å (Wyckoff, Crystal Structures, volume 1, 1963; COD 9008835). The relaxed volume is 0.1% larger.", "The calculation began from the structure of COD 1541726 (Nature (London) 179, 1075, 1957)."], "notes_on_the_results": {"notes": ["Relaxed BP: space group F-43m, 2 atoms in the primitive cell, 11.69 Å³ per atom, 2.97 g/cm³", "Neighbours: B has 4 P at 1.97 Å. P has 4 B at 1.97 Å.", "Formation energy: −0.451 eV per atom, from α-rhombohedral B (space group R-3m) and black P (space group Cmce; measured enthalpies start from red P or else from white P, which lies higher).", "Magnetism: no moments survive from a start with parallel spins.", "Band gap (vdW-DF-cx): 1.21 eV, indirect, from Γ to a point near k = (0.82, 0, 0). The least direct gap is 3.40 eV, at Γ. Here k is in the reciprocal axes of the conventional cell."]}, "run_times": {"this_calculation": ["VASP, vdW-DF-cx single point, 2 runs (2 atoms): 7 s (6×6×6 k-mesh, spin-polarised, light settings) and 7 s (9×9×9 k-mesh) on 16 vCPUs.", "The learned potential PET-OMat, finite-difference Hessian to precondition DFT's relaxation (2 atoms): 8 s on 4 vCPUs (AMD EPYC).", "VASP, vdW-DF-cx relaxation (2 atoms, 6×6×6 k-mesh, 3 steps): 11 s on 16 vCPUs (AMD EPYC).", "VASP, vdW-DF-cx single point with band energies (2 atoms, 7×7×7 k-mesh, bands at 116 k-points): 12 s on 16 vCPUs (Intel Xeon).", "Together these used 10 vCPU-minutes."]}}